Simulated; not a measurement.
{"formula": "Hf3GeN", "space_group": "Cmcm", "property": "plasma frequency and Fermi velocity", "method": {"name": "r²SCAN", "program": "The DFT code and BoltzTraP2 26.3.1", "known_error": "In our tests on 28 metals, its plasma frequencies missed the measured ones by 13% in the median and were mostly too high, most of all in the magnets Fe and FeSn, at 1.7 and 2.6 times the measured."}, "notes": ["BoltzTraP2 interpolated the bands from 551 irreducible k-points. The sums over the Fermi surface are at 300 K, without spin–orbit coupling. The plasma frequency is Drude's, unscreened. All electrons are taken to have one mean free path λ, which isn't calculated. Correlations that make electrons heavier are left out."], "structure": {"cell": {"a": 3.436, "b": 11.029, "c": 8.508}, "sites": [["Hf", "4c", 0, 0.0565, 0.25], ["Hf", "8f", 0, 0.3691, 0.0532], ["Ge", "4c", 0, 0.7459, 0.25], ["N", "4a", 0, 0, 0]], "relaxed_in": "r²SCAN", "starting_structure": "a calculated one, made by putting other elements into a structure from the Materials Project or the Crystallography Open Database and relaxing it with the learned potential PET-OMat"}, "values": {"plasma_frequency_eV": 3.41, "rms_fermi_velocity_1e5_m_per_s": 4.18, "resistivity_times_mean_free_path_1e-16_ohm_m2": 19.2, "lowest_plasma_frequency_eV": 2.45, "highest_plasma_frequency_eV": 4.53, "resistivity_times_mean_free_path_along_best_axis_1e-16_ohm_m2": 11.6, "resistivity_times_mean_free_path_along_worst_axis_1e-16_ohm_m2": 32.1}, "ground_state": {"method": "r²SCAN", "program": "dft", "energy_above_hull_meV_per_atom": 0, "magnetic_order": "none"}, "notes_on_the_results": {"notes": ["The plasma frequency is 4.53 eV along a, 2.90 along c and 2.45 along b, with a root mean square of 3.41.", "The resistivity times λ is 11.6 × 10⁻¹⁶ Ω m² along a, 25.4 along c and 32.1 along b, with a harmonic mean of 19.2."]}, "run_times": {"this_property": ["r²SCAN single point with band energies, 5 runs (10 atoms, 288 k-points): from 11 s (bands at 88 k-points) to 21 s (bands at 238 k-points) on 16 vCPUs, summing to 79 s.", "BoltzTraP2, band interpolation and Boltzmann transport, 3 runs (10 atoms, 7 bands): from 4 s (88 irreducible k-points) to 7 s (551 irreducible k-points) on 4 vCPUs (AMD EPYC), summing to 15 s.", "Together these used 22 vCPU-minutes."]}}